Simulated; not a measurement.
{"material": "amorphous Hf₂Si₂O₅N₂", "defect": "Nb in place of Hf", "method": "These results are calculated by density functional theory, in the hybrid HSE06 unless a key names another functional. The film is modelled by 6 periodic cells, with no surface, which were chosen from 12 for a low energy, a wide gap and few dangling bonds. First the learned potential PET-MAD-S 1.6 quenched them from the melt at about 70 K/ps, with springs to keep hot anions from pairing. r²SCAN then aged each by keeping whichever of over 100 local disturbances lowered it, and r²SCAN+rVV10 relaxed it to zero stress. Plain r²SCAN then relaxed its atoms once more. Each site is a random Hf atom of a cell. The film only relaxes about the defect, and isn't melted or annealed with it, so an impurity that was there during growth may be bonded otherwise. Our plane-wave PAW DFT code relaxed each charge at fixed volume and spin, first in r²SCAN (500 eV) from distorted starts and from the neighbouring charges' structures, and then in HSE06 (450 eV) from the best of those, at Γ. Spin–orbit coupling and zero-point motion are left out. Charged cells have Kumagai and Oba's correction, and vertical levels that of Gake et al., both in our own code, with the film's dielectric constants from perturbation theory in r²SCAN, at Γ in one to three of its cells.", "known_error": "In our tests, mostly on vacancies, H and main-group guests in oxides and nitrides, a site's thermodynamic level in HSE06 moved by 0.05 eV in VASP at the same structures (root mean square), by 0.2 in a cell four times as large, and by 0.2 with 60% more starts, which moved a mean of six sites by 0.1. Most hardly moved, and a few by 1 eV or more. Those starts moved HSE06's vertical levels by 0.4 eV, and formation energies in both HSE06 and r²SCAN by 0.2, apart from two sites in Si₃N₄. Where we compared them, HSE06's gaps of such cells lay from about 1.5 eV under measured ones (SiO₂ and AlN) to about 1 over (Nb₂O₅), so whether a level near an edge is in a real film's gap isn't settled.", "check_against_measurements": "We found no measured level of an identified defect in an amorphous nitride. In HSE06, eleven vertical levels in amorphous oxides were 0.9 eV from measured absorption, photoemission and detrapping energies (root mean square), which misses our bar of 0.6, though an absorption also has the attraction that these leave out. The error in a change was 1.2 eV, against 2.1 for predicting none. HSE06's thermodynamic levels in two silicate glasses failed against redox potentials in melts: under 80% of pairs were in order, and changes were worse than predicting none. A melt compensates each charge and these cells don't, and the errors follow the defect's charge, by about 1 eV for each unit.", "definitions": "A level is the Fermi level at which two relaxed charges are equal in energy, whatever barrier lies between them. A vertical level keeps the atoms of its first charge, and has no attraction between electron and hole. Each method's edges are its own highest filled and lowest empty levels of the same cell with nothing added. They can be tail states, and they and the film's own traps can lie on the miscoordinated atoms that a fast quench leaves. U is the level at which a charge gains an electron less that at which it loses one. It is given only at sites where every carrier is on or beside the defect, and the spin on the Nb changes in both steps with no bond between anions made or broken, so its mean needn't be the difference of the mean levels. A carrier counts as spread if under about half of it lies in a sphere of 15 atoms' volume. So small a cell can't hold a shallow, hydrogen-like state. A state with no unpaired electron is spin-restricted. Each method has its own state of each charge, which is the lowest that it found, except that one with a spread carrier has to be 0.7 eV lower to count, and one with a carrier trapped elsewhere 0.5 eV. Charges that weren't tried can be lower, as the film itself can trap further carriers. A bond is any contact within 0.45 Å of the covalent radii's sum that no third atom bridges at over 80°. Formation energies have the Fermi level at the method's own valence edge, and exchange atoms with bcc Nb and hcp Hf. They leave out what the glass itself gained, where undoing the defect shows a gain. If the Nb held all the change, its formal valence would be the charge plus 4. An atom's spin or share is that in its Voronoi cell.", "charges_tried": ["+1", "0", "−1"], "site": "5 of 6", "place_angstrom": [5.88, 0.7, 11.68], "bonds_of_the_Hf_that_was_there_in_r2scan": "N at 1.92, O at 2.01, N at 2.14, O at 2.26, O at 2.43, N at 2.78 Å", "the_host_cells_atoms_by_number_of_bonds_in_r2scan": {"Hf": {"4": 2, "5": 2, "6": 10, "7": 6}, "N": {"3": 11, "4": 8, "5": 1}, "O": {"2": 23, "3": 24, "4": 3}, "Si": {"4": 20}}, "structure_before_relaxing_made_from_the_r2scan_host": {"lattice_angstrom": [[10.618, -0.481, -0.106], [-0.513, 11.614, -0.284], [-0.089, -0.256, 11.61]], "positions_angstrom": {"Hf1": [6.09, 10.87, 4.7], "Hf2": [9.76, 3.67, 6.21], "Hf3": [1.76, 4.45, 9.17], "Hf4": [2.47, 8.96, 8.69], "Hf5": [9.91, 1.91, 2.24], "Hf6": [1.46, 0.13, 4.27], "Hf7": [2.86, 9.08, 4.97], "Hf8": [1.27, 7.53, 0.09], "Hf9": [4.61, 1.4, 3.72], "Hf10": [6.99, 8.47, 8.68], "Hf11": [1.08, 6.0, 3.4], "Hf12": [9.9, 6.25, 8.95], "Hf13": [1.81, 0.58, 9.73], "Hf14": [5.32, -0.4, 8.41], "Hf15": [8.43, -0.03, 9.3], "Hf16": [5.89, 6.72, 4.88], "Hf17": [1.42, 6.44, 6.51], "Hf18": [10.07, 9.62, 10.82], "Hf19": [10.38, 9.17, 7.0], "N20": [6.14, 7.63, 6.65], "N21": [10.36, 0.13, 10.39], "N22": [6.43, 0.44, 9.86], "N23": [4.68, 5.22, 5.79], "N24": [2.71, 1.22, 2.49], "N25": [1.7, 9.86, 3.48], "N26": [3.56, 3.17, 3.98], "N27": [1.33, 4.07, 2.5], "N28": [8.08, 9.82, 10.1], "N29": [0.23, 5.09, 7.69], "N30": [3.77, 3.9, 9.77], "N31": [4.62, 10.05, 6.0], "N32": [8.84, 2.13, 9.4], "N33": [4.44, 7.88, 3.98], "N34": [3.41, 7.6, 6.94], "N35": [6.13, 10.68, 0.53], "N36": [3.26, 1.52, 11.28], "N37": [-0.24, 3.24, 0.46], "N38": [10.15, 5.33, 4.83], "N39": [0.63, 1.97, 3.83], "O40": [10.26, 7.29, 3.1], "O41": [2.8, 5.41, 7.72], "O42": [8.35, 2.83, 2.98], "O43": [2.47, 7.1, 2.05], "O44": [5.02, 6.34, 1.87], "O45": [7.47, 2.22, 0.49], "O46": [5.77, 5.27, 11.04], "O47": [8.82, 7.84, 8.15], "O48": [6.4, 3.51, 9.19], "O49": [4.63, 1.17, 7.47], "O50": [4.69, 9.06, 8.51], "O51": [9.15, 0.14, 1.98], "O52": [9.87, 9.94, 2.9], "O53": [4.3, 8.8, 1.39], "O54": [5.83, 2.0, 2.27], "O55": [2.04, 4.97, 5.07], "O56": [7.78, 6.66, 4.2], "O57": [4.47, 3.91, 0.88], "O58": [8.12, 3.71, 7.21], "O59": [2.02, 1.0, 7.81], "O60": [5.23, 5.86, 8.55], "O61": [1.74, 7.43, 4.76], "O62": [2.45, 8.1, 10.43], "O63": [8.56, 4.93, 9.47], "O64": [5.99, 1.1, 5.02], "O65": [6.79, 4.5, 1.77], "O66": [2.13, 4.4, -0.09], "O67": [7.2, 9.95, 3.24], "O68": [10.13, 1.73, 6.39], "O69": [0.36, 5.96, 1.21], "O70": [8.37, 9.26, 0.91], "O71": [1.72, 9.71, 6.63], "O72": [3.01, 10.9, 9.09], "O73": [3.08, 0.7, 5.34], "O74": [7.27, -1.31, 8.09], "O75": [9.26, 10.97, 7.5], "O76": [0.87, 5.91, 10.16], "O77": [10.39, 10.8, 5.43], "O78": [0.55, 10.12, 9.12], "O79": [3.05, 3.07, 6.58], "O80": [-0.44, 8.03, 10.62], "O81": [4.67, 10.92, 3.02], "O82": [0.99, 2.65, 9.65], "O83": [9.69, 7.99, 5.55], "O84": [0.76, 7.8, 7.92], "O85": [1.76, -0.21, 0.22], "O86": [0.51, 9.14, 1.12], "O87": [6.41, 8.04, 10.59], "O88": [8.33, -0.1, 5.69], "O89": [3.76, 11.34, 0.65], "Si90": [7.13, 2.93, 1.91], "Si91": [9.35, 6.81, 4.5], "Si92": [3.2, 1.47, 6.83], "Si93": [5.55, 5.13, 0.95], "Si94": [10.17, 1.83, 10.39], "Si95": [4.04, 7.54, 2.38], "Si96": [8.38, 10.25, 2.23], "Si97": [0.35, 9.21, 2.73], "Si98": [4.81, 8.63, 6.88], "Si99": [9.75, 0.18, 6.35], "Si100": [8.0, 3.52, 8.86], "Si101": [7.07, 9.29, 11.37], "Si102": [0.84, 4.42, 0.93], "Si103": [4.27, 6.06, 7.24], "Si104": [4.78, 10.32, 1.49], "Si105": [3.4, 3.22, 11.27], "Si106": [2.08, 2.71, 3.21], "Si107": [3.43, 4.12, 5.36], "Si108": [5.3, 4.61, 9.61], "Si109": [2.92, 0.67, 0.92], "Nb110": [5.88, 0.7, 11.68]}}, "gap_in_hse06_ev": 4.62, "gap_in_r2scan_ev": 3.65, "levels": [{"charges": "+1/0", "above_valence_edge_in_hse06_ev": 2.33, "below_conduction_edge_in_hse06_ev": 2.29, "above_valence_edge_in_r2scan_ev": 1.78}, {"charges": "0/−1", "above_valence_edge_in_hse06_ev": 3.58, "below_conduction_edge_in_hse06_ev": 1.04, "above_valence_edge_in_r2scan_ev": 2.99}], "vertical_levels": [{"from_charge": "+1", "to_charge": "0", "above_valence_edge_in_hse06_ev": 3.95, "below_conduction_edge_in_hse06_ev": 0.67}, {"from_charge": "0", "to_charge": "+1", "above_valence_edge_in_hse06_ev": 1.19, "below_conduction_edge_in_hse06_ev": 3.43}, {"from_charge": "0", "to_charge": "−1", "above_valence_edge_in_hse06_ev": 4.54, "below_conduction_edge_in_hse06_ev": 0.08}, {"from_charge": "−1", "to_charge": "0", "above_valence_edge_in_hse06_ev": 2.06, "below_conduction_edge_in_hse06_ev": 2.56}], "u_by_charge_in_hse06_ev": {"0": 1.25}, "states_in_hse06": [{"charge": "+1", "unpaired_electrons": 0, "lowest_of_the_charges_tried_at_fermi_levels": "below 2.33 eV", "formation_energy_in_r2scan_ev": 0.52, "correction_included_in_hse06_ev": 0.05, "bonds_of_the_added_Nb": "N at 1.77, O at 1.92, N at 2.05, O at 2.22, O at 2.47, N at 2.64 Å", "unpaired_electrons_tried_in_either_method": [0], "starts": {"HSE06": 1, "r²SCAN": 7}, "largest_force_ev_per_angstrom": 0.011, "relaxed_positions_of_atoms_that_moved_over_0.15_angstrom": {"O45": [7.32, 2.15, 0.4]}}, {"charge": "0", "unpaired_electrons": 1, "carriers": "on or beside the defect", "lowest_of_the_charges_tried_at_fermi_levels": "above 2.33 eV and below 3.58 eV", "formation_energy_in_r2scan_ev": 2.31, "bonds_of_the_added_Nb": "N at 1.81, O at 1.97, N at 2.07, O at 2.25, O at 2.42 Å", "atoms_with_most_spin": [{"atom": "Nb110", "spin": 0.78}], "unpaired_electrons_tried_in_either_method": [1], "starts": {"HSE06": 1, "r²SCAN": 8}, "largest_force_ev_per_angstrom": 0.031, "relaxed_positions_of_atoms_that_moved_over_0.15_angstrom": {"N35": [6.18, 10.55, 0.58], "N36": [2.96, 1.6, 11.26], "O42": [8.41, 2.95, 3.05], "O45": [7.69, 2.23, 0.64], "O89": [3.92, 11.49, 0.58], "Nb110": [6.25, 0.61, 11.81]}}, {"charge": "−1", "unpaired_electrons": 2, "carriers": "on or beside the defect", "lowest_of_the_charges_tried_at_fermi_levels": "above 3.58 eV", "formation_energy_in_r2scan_ev": 5.29, "correction_included_in_hse06_ev": 0.2, "bonds_of_the_added_Nb": "N at 1.86, O at 2.04, N at 2.11, O at 2.52 Å", "atoms_with_most_spin": [{"atom": "Nb110", "spin": 1.47}, {"atom": "Hf15", "spin": 0.12, "from_the_added_atom_angstrom": 3.1, "bonds": "N at 2.10, O at 2.11, O at 2.16, N at 2.17, N at 2.19, N at 2.20 Å"}], "other_minima": [{"uncorrected_energy_over_this_in_hse06_ev": 0.04, "unpaired_electrons": 0}], "unpaired_electrons_tried_in_either_method": [0, 2], "starts": {"HSE06": 2, "r²SCAN": 15}, "largest_force_ev_per_angstrom": 0.034, "relaxed_positions_of_atoms_that_moved_over_0.15_angstrom": {"Hf14": [5.31, -0.38, 8.57], "N22": [6.42, 0.45, 10.04], "N35": [6.2, 10.5, 0.63], "N36": [2.94, 1.59, 11.27], "O42": [8.48, 3.08, 3.25], "O44": [4.9, 6.37, 1.73], "O45": [7.95, 2.48, 0.86], "O51": [8.98, 0.21, 2.07], "O53": [4.15, 8.86, 1.38], "O54": [6.07, 2.04, 2.37], "O65": [6.71, 4.62, 1.92], "Si90": [7.26, 3.13, 2.17], "Nb110": [6.73, 0.64, 11.87]}}]}